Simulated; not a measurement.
{"fragment": "Al(C2H5)2Cl", "formula": "AlC4H10Cl", "face": "RhAl(110)", "about": "Part of a network of reactions for the thermal atomic layer deposition of RhAl on itself. The slab was cut from the crystal at rev-vdW-DF2's lattice (a = 2.990 Å), and is 6.4 Å thick, with its lowest 50% of atoms held and Al and Rh outermost. In rev-vdW-DF2 it had the lowest surface energy of 8 endings of 5 low-index faces that aren't polar, each in its smallest cell, at chemical potentials midway between those of the film's equilibria with its two neighbouring solids. In rev-vdW-DF2's tests of this slab with Cl, CO and an adatom, a finer k-mesh than the energies' moved an energy of adsorption by up to 0.04 eV (2.3%), a wider cell (where the site was the same) by 0.009 eV (0.5%), and more held layers by 0.06 eV (3.7%), where the percentages are of those energies' mean size.", "method": "Plane-wave PAW DFT. rev-vdW-DF2 made the structures and vibrations, from starts that learned potentials proposed, and r²SCAN+rVV10, optB88-vdW and RPBE are single points on those structures. optB88-vdW is close kin to rev-vdW-DF2, so their agreement shows little, and RPBE has no dispersion, so it binds large fragments too weakly. A star marks what is adsorbed. Each fragment is alone in its cell on a clean face, where a film that grows is crowded and rough. Energies are electronic, with no zero-point energy unless they say so. The slab is Al32Rh32, with its lowest 32 atoms held, in a cell of 1.01 nm² by 25 Å, with a dipole correction. Its k-mesh is 2×2 shifted for structures and 3×3 for energies, which are extrapolated from a Gaussian smearing of 0.2 eV. Each energy had a search for lower electronic states. rev-vdW-DF2's also tested for a magnet, and the other methods have spin only where it found one. Free molecules and solids were relaxed in rev-vdW-DF2 too, in cells and meshes of their own, and each method has one cutoff for them and the slab. Atoms count as bonded within 1.22 times the sum of their covalent radii plus 0.1 Å, and hollows of different stacking aren't told apart. Wavenumbers are with the slab held still, so by the reduced mass the stretch of a bond to one of its atoms is too low, by up to about half where that atom is much the lighter.", "search": "The learned potential PET-MAD relaxed 112 starts, which were made by docking it at random sites. It then tried 96 changes to the lowest. Another learned potential relaxed 144 more starts. DFT relaxed 5 of the proposed structures.", "known_errors": ["Against 9 binding energies of H, O and small molecules on Ru, Rh and Ir, derived from measurements, the mean absolute error was 0.33 eV (29% of the mean size) in rev-vdW-DF2, 0.49 (43%) in r²SCAN+rVV10, 0.33 (29%) in optB88-vdW and 0.29 (25%) in RPBE. In rev-vdW-DF2, all of them were too strong. RPBE's error is mostly that of NH₃ and two alkanes, which it binds too weakly or not at all. In rev-vdW-DF2, 7 differences between them of over 0.2 eV (0.61 on average) were 25% off, and 100% had the right sign. So rev-vdW-DF2 missed our pass mark (0.2 eV and 25%, with differences under 50% off and 85% right in sign). Trends between faces are barely tested. No measured case had a halogen, a precursor or a large ligand, or was on Mo or a compound.", "In all 26 whole reactions that were checked against tabulated enthalpies (of metal halides, carbonyls and RuO₄), all four methods put the way from the gaseous precursor to the film too far uphill, by a mean 1.6 to 1.9 eV a molecule (47% to 57% of the mean size). Their spread doesn't show this error, and how it's shared among the steps is unknown.", "A random 75 early fragments were searched again, about three times as hard and from another seed. In rev-vdW-DF2 that found a state over 0.1 eV lower (3% of a mean formation energy) in 6 of them, by at most 0.8 eV. The larger ones among them had had about 50 to 65 starts on PET-MAD, where later ones have 112."], "first_starts_that_became_something_else_on_PET-MAD": {"Al(C2H5)2* + Cl*": 1}, "adsorption_energy_eV": {"reaction": "Al(C2H5)2Cl(g) → Al(C2H5)2Cl*", "rev-vdW-DF2": -1.8, "r²SCAN+rVV10": -2.06, "optB88-vdW": -1.77, "RPBE": -0.45, "range": "1.61 eV, 106% of their mean size (0.29 eV without RPBE)", "signs": "agree"}, "formation_energy_eV": {"reaction": "Al(solid) + 4 CH4(g) + HCl(g) → Al(C2H5)2Cl* + 3.5 H2(g)", "rev-vdW-DF2": -0.07, "r²SCAN+rVV10": -0.05, "optB88-vdW": -0.27, "RPBE": 1.69, "range": "1.96 eV, 377% of their mean size (0.22 eV without RPBE)", "signs": "differ, but only by RPBE's"}, "desorption": {"about": "Whole, by detailed balance with an ideal gas, assuming that every collision sticks with no barrier, on 15 sites a nm². It may react sooner. The adsorbate's atoms vibrate harmonically on a rigid slab, with imaginary modes and those under 50 cm⁻¹ raised to that, which understates the entropy of what is loosely bound.", "°C": [200, 300, 400], "rev-vdW-DF2_zero_point_change_on_adsorbing_eV": 0.01, "free_energy_of_adsorption_at_10_Pa_eV": {"rev-vdW-DF2": [-0.37, -0.08, 0.2], "r²SCAN+rVV10": [-0.63, -0.34, -0.05], "optB88-vdW": [-0.34, -0.05, 0.23]}, "log10_rate_constant_per_s": {"rev-vdW-DF2": [-0.1, 3.1, 5.3], "r²SCAN+rVV10": [-2.8, 0.8, 3.4], "optB88-vdW": [0.2, 3.4, 5.5], "range": [3.0, 2.6, 2.1]}, "unbound_at_this_structure_or_too_weakly_bound_for_a_rate_in": ["RPBE"]}, "in_rev-vdW-DF2": {"bonded": "Al to 2 Al and 2 Rh; C to 1 Rh; Cl to 1 Al", "bonds_to_the_slab_Å": {"Al1–Rh(s)": [2.5, 2.6], "Al1–Al(s)": [2.83, 3.1], "C9–Rh(s)": [2.29], "Cl16–Al(s)": [2.49]}, "own_bonds_Å": {"Al1–C2": 1.98, "C2–C5": 1.53, "Al1–C9": 2.3, "C9–C12": 1.53, "Al1–Cl16": 2.35}, "bader_charge_e": 0.15, "bader_charges_e": {"Al1": 2.08, "C2": -0.64, "C5": 0.03, "C9": -0.39, "C12": 0.02, "Cl16": -0.84}, "work_function_eV": {"clean": 5.05, "with_it": 4.75}, "d_band_centre_of_the_bonded_atoms_when_clean_eV": -1.61, "largest_move_of_a_slab_atom_Å": 0.27, "wavenumbers_cm-1": "41 65 71 81 97 124 140 142 155 195 206 218 250 268 274 309 369 549 591 615 889 905 938 956 982 988 1159 1163 1177 1215 1363 1367 1388 1415 1420 1434 1444 1450 2820 2900 2907 2918 2933 2948 2953 2973 2984 2985", "poses_and_their_eV_above_it_on_the_structures_mesh": [["Al to 2 Al and 2 Rh; C to 1 Rh; Cl to 1 Al", 0.0], ["Al to 2 Al and 2 Rh; C to 1 Rh; Cl to 1 Al", 0.02], ["Al to 2 Al and 1 Rh; Cl to 1 Al and 1 Rh", 0.1], ["Al to 1 Al and 1 Rh; Cl to 1 Rh", 0.15]], "structure_Å": "Al1 0.00 0.00 2.00; C2 -1.18 -0.12 3.59; H3 -2.07 0.51 3.42; H4 -0.64 0.32 4.45; C5 -1.60 -1.56 3.92; H6 -2.15 -2.02 3.08; H7 -0.73 -2.20 4.12; H8 -2.25 -1.60 4.80; C9 1.03 2.03 2.30; H10 2.00 2.56 2.22; H11 1.32 1.23 3.02; C12 0.01 2.96 2.96; H13 0.04 3.97 2.51; H14 -1.03 2.62 2.86; H15 0.22 3.08 4.04; Cl16 1.89 -1.29 2.52; Al(s) -1.77 1.50 -0.05; Al(s) 1.79 -1.00 0.05; Rh(s) 0.86 1.52 0.08; Rh(s) -0.84 -0.94 -0.16"}, "run_times": ["a search for a fragment's poses with the learned potential PET-MAD (80 atoms): 496 s on 16 vCPUs (AMD EPYC).", "relaxations with a learned potential, and not DFT (80 atoms): 35 s on one shared H100.", "rev-vdW-DF2 relaxation of a slab, 6 runs (64 to 80 atoms): 21 to 276 s each on 16 vCPUs (AMD EPYC, Intel Xeon).", "rev-vdW-DF2 single point on a slab, with a search for lower electronic states, 3 runs (64 to 80 atoms): 12 to 250 s each on 16 vCPUs (AMD EPYC).", "r²SCAN+rVV10 single point on a slab, with a search for lower electronic states, 2 runs (64 to 80 atoms): 72 to 150 s each on 16 vCPUs (AMD EPYC, Intel Xeon).", "optB88-vdW single point on a slab, with a search for lower electronic states, 2 runs (64 to 80 atoms): 21 to 35 s each on 16 vCPUs (AMD EPYC).", "RPBE single point on a slab, with a search for lower electronic states, 2 runs (64 to 80 atoms): 18 to 28 s each on 16 vCPUs (AMD EPYC).", "rev-vdW-DF2 force constants of an adsorbate by finite differences in the DFT code, 3 runs (80 atoms): 396 to 1,177 s each on 16 vCPUs (AMD EPYC, Intel Xeon)."]}